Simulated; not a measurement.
{"formula": "LaFeSi", "space_group": "P4/nmm", "property": "surface energy and work function", "of": {"face": "(0 0 1)", "termination": "La, with Si at 1.03 Å beneath it as cut"}, "method": {"name": "r²SCAN on a slab", "program": "dft", "known_error": "In our r²SCAN tests on four faces of Fe and Ni, work functions were 0.25 to 1.0 eV too low, and Fe's mean surface energy matched measurement; other magnets' are untested."}, "notes": ["The slab was started in the crystal's magnetic order, and no other was tried at the face.", "The surface stress is rough: in our test on one face of a metal, it went from 0.8 to 1.9 N/m with the mesh and the thickness.", "The moments are sizes, for each element's outermost atoms, however deep those lie. Each is within a sphere whose radius is about 0.4 of its atom's shortest bond, so a change in that bond at the face changes the value by that alone.", "The cut breaks 22.7 La–La (3.89 to 3.93 Å) and 11.4 La–Si (3.58 Å) bonds per nm², for the two new faces together.", "The slab is bare and stoichiometric. A learned potential (PET-OMat) chose its cut and starting positions, from which r²SCAN relaxed it. A reconstruction may have been missed, and no other thickness was tried.", "The remaining notes are on the crystal's structure and ground state.", "r²SCAN puts the magnetic metals Cr, Fe and Co too low in energy beside many of their compounds, so one that has been made can seem unstable, most of all where that element is among its competing phases.", "r²SCAN can give a metal moments that are too large, or that the real one lacks, and can choose the wrong order."], "caution": "The crystal's structure or ground state is in some doubt; see the notes after the results.", "values": {"surface_energy_J_per_m2": 0.45, "work_function_eV": 2.14, "tensile_surface_stress_averaged_over_directions_N_per_m": 0.9, "outer_atoms_move_out_from_slab_middle_A": {"La": -0.07}, "moment_within_spheres_of_topmost_atoms_μB": {"Fe": 2.3}, "their_moment_within_spheres_in_the_crystal_μB": {"Fe": 2.42}}, "measured": ["Measured on LaFeSi (P4/nmm): work function 3.2 eV (powder)."], "structure": {"origin_choice": 2, "cell": {"a": 4.194, "c": 7.048}, "sites": [["La", "2c", 0.25, 0.25, 0.3192], ["Fe", "2a", 0.75, 0.25, 0], ["Si", "2c", 0.25, 0.25, 0.8272]], "relaxed_in": "r²SCAN", "starting_structure": "a calculated one from the Materials Project", "slab": {"atoms": 24, "thickness_A": 14.1, "surface_cell": {"a": 5.88, "b": 5.98, "gamma": 90.0}}}, "ground_state": {"method": "r²SCAN", "program": "dft", "energy_above_hull_meV_per_atom": 62, "magnetic_order": "antiferromagnetic"}, "notes_on_the_results": {"notes": ["The remaining notes are on the crystal's structure and ground state.", "In its magnetic order, a distortion strains the crystal by up to 0.8%, which is averaged out in the structure that is given."]}, "run_times": {"this_property": ["The learned potential PET-OMat, first guess at the structure, which DFT may not use (12 atoms): 11 s on 4 vCPUs (Intel Xeon).", "The learned potential PET-OMat, screening and relaxations of candidate slabs (at most 96 atoms, 12 faces): 3.1 min on 16 vCPUs (Intel Xeon).", "r²SCAN relaxation in a fixed cell (24 atoms, 49 k-points, spin-polarised, cell with vacuum, 5 steps): 81 s on 16 vCPUs (Intel Xeon).", "r²SCAN single point, 2 runs (spin-polarised): 66 s (12 atoms, 10×10×10 k-mesh) and 85 s (24 atoms, 100 k-points, cell with vacuum) on 16 vCPUs (Intel Xeon).", "Together these used 1.9 vCPU-hours."]}}